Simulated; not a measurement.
{"material": "amorphous SiO₂/largely crystalline HfO₂ with an oxide layer of 75% Ga and 25% Pr", "family": "dipole layers between amorphous silica and largely crystalline hafnia", "design": {"dopant": "Ga", "codopant": "Pr", "share": 25}, "added_cations_1e14_per_cm2": {"Ga": 5.44, "Pr": 1.81}, "method": "Learned potentials made this structure. NEP89 quenched the two films, and PET-MAD relaxed them, and then, with every mass set to 25 u, melted the middle of the stack at 5000 K, held it at 3200 K for 4.5 ps, cooled it to 1400 K in 9 ps and then to 100 K, and relaxed it. r²SCAN in our DFT code at 500 eV (PAW, Γ point, dipole correction) then relaxed it for up to 12 steps, towards 0.12 eV/Å. Atoms tagged 0 stayed where the potentials put them, and those tagged 2 moved as one body. The undoped stacks' and crystalline oxides' values were calculated beforehand in our DFT code, with the same PAW files. A threshold shift is the vacuum step of a blank, which is the same stack with a layer of HfO₂, less this stack's. The learned potential is poor for open 4f shells, so it melted La in place of Pr, and only the DFT relaxation tells the two apart. There Pr is trivalent, with its 4f electrons held in the core, so their levels are left out of the gap.", "check_against_measurements": "This method missed its check: for six elements, differences between mean shifts were 0.32 V off, where 0.25 was allowed and predicting no change gives 0.44. That supports a large change's direction, and not its size. The other quantities are unchecked. No measured shift was compared for Ga. No measured shift was compared for Pr.", "limits": "There is no silicon channel, gate metal or fixed charge, and the layer was put at the interface by hand. The potentials have no explicit long-range electrostatics. PET-MAD's energies favour large dipoles more than r²SCAN's do, so it probably exaggerates differences between layers. The slab's free faces can set its gap. The melt's height is fixed by an assumed volume for each oxide, which the added thickness mostly repeats.", "note": "This is one small glass. Its step scatters from glass to glass by 0.6 to 1.2 V, depending on the layer, so only the mean of many is a prediction. A state's shares are as our DFT code divides it among the atoms, and another division would give other shares.", "caution": "Some of these results are doubtful; see the notes after them.", "zero_of_the_shifts": "The blank only adds HfO₂ to HfO₂, which should shift nothing, yet its vacuum step lies 0.26 ± 0.05 V from that of the stack with no layer, for an unknown cause. So the zero of these shifts is unsure by about that much, and those from the blank were mostly more negative than the measured ones. This layer's mean shift is negative from the blank and positive from the stack with no layer, so the calculation doesn't show which way it moves a threshold.", "threshold_shift_of_all_cells_V": {"mean": -0.034, "standard_error": 0.068, "cells": 127, "mean_from_the_stack_with_no_layer": 0.227}, "r2SCAN": {"vacuum_step_hafnia_less_silica_eV": -0.81, "slab_gap_eV": 3.296, "highest_filled_state_shares": {"O": 0.95, "Si": 0.0, "Hf": 0.05, "Ga": 0.0, "Pr": 0.0}, "lowest_empty_state_shares": {"O": 0.56, "Si": 0.08, "Hf": 0.03, "Ga": 0.33, "Pr": 0.0}, "threshold_shift_V": -1.575, "largest_force_left_eV_per_angstrom": 0.93, "dopants": {"Ga": {"effective_coordination_number": 3.76, "oxygen_bond_angstrom": 1.85, "share_of_its_oxygens_on_Si": 0.53, "share_of_its_oxygens_on_Hf": 0.42}, "Pr": {"effective_coordination_number": 6.63, "oxygen_bond_angstrom": 2.492, "share_of_its_oxygens_on_Si": 0.14, "share_of_its_oxygens_on_Hf": 1.0}}, "Si_O_Si_bridges": 41, "oxygens_on_one_Si": 14, "O_O_bonds": 0}, "structure_from_the_learned_potentials": {"cell_angstrom": [10.5, 10.5, 29.0], "elements": "O Si Si Si O O O Si O O O Si Si O Si O Si Si Si O Si O O Si O O O Si Si O O O O O Si O O Si O O Si O O O O Si O O Si O O O O Si O Si O O O Si Si O O Si O O O O O O O O Hf O O Hf O O O O Hf O O Hf Hf O Hf O O O Hf O Hf O O O O O Hf O Hf O O O Hf O O Hf O O Hf Hf O O Hf O O O O Hf Hf O O O O Hf O Hf O O Hf O O O Hf O O O Hf O Hf O O Hf Ga O O O O O Pr O O Ga Pr Ga O O Ga Ga O O Ga O", "tags": "11100011111001000110111001011001110001011000001100101011000001110010000121212211121221122211111221212111221211112122221122111122221211222222112111111111111111111111", "positions_angstrom": [[7.334, 4.634, 15.965], [3.346, 3.817, 11.441], [6.344, 7.398, 9.348], [1.159, 3.825, 6.142], [6.919, 7.622, 6.158], [6.469, 1.469, 6.379], [9.898, 4.241, 10.117], [0.794, 2.167, 11.408], [9.851, 7.458, 12.018], [8.334, 6.985, 14.587], [1.987, 9.539, 13.447], [8.874, 3.632, 6.468], [10.361, 4.846, 8.643], [2.63, 2.814, 14.364], [3.841, 4.795, 5.946], [1.033, 4.197, 7.729], [7.846, 0.888, 7.057], [7.434, 0.941, 10.212], [4.698, 9.97, 10.108], [4.77, 3.497, 5.547], [8.922, 3.649, 11.306], [8.225, 10.315, 11.048], [9.895, 6.41, 16.966], [8.081, 8.376, 7.042], [1.217, 0.791, 8.379], [8.314, 4.887, 12.278], [1.856, 8.238, 7.56], [2.608, 8.512, 14.535], [0.611, 10.42, 9.589], [8.982, 2.022, 6.761], [10.392, 9.069, 9.012], [3.054, 5.126, 12.376], [5.441, 8.525, 10.104], [5.387, 5.777, 13.41], [2.26, 1.358, 7.276], [3.602, 4.779, 7.545], [3.718, 9.927, 8.77], [7.534, 8.4, 14.176], [2.317, 4.683, 5.354], [7.891, 2.482, 10.783], [4.178, 2.411, 13.941], [7.567, 8.204, 8.601], [1.594, 2.268, 6.128], [10.159, 4.002, 5.516], [4.715, 6.122, 5.624], [6.066, 3.047, 6.43], [1.889, 3.248, 10.921], [5.809, 0.675, 10.23], [0.318, 7.854, 8.035], [0.245, 6.421, 8.809], [1.456, 9.72, 10.779], [8.157, 9.908, 6.501], [10.464, 1.238, 10.372], [4.162, 3.597, 8.488], [5.208, 3.244, 14.88], [3.774, 5.924, 13.631], [7.372, 3.883, 5.906], [3.384, 2.216, 8.089], [7.768, 0.681, 8.642], [3.17, 9.232, 7.393], [5.41, 7.195, 6.634], [4.118, 4.056, 10.035], [6.756, 6.268, 10.408], [2.311, 10.25, 12.056], [5.585, 6.609, 8.149], [2.811, 0.039, 6.5], [3.808, 10.17, 11.457], [9.612, 7.793, 6.914], [8.996, 4.578, 7.79], [4.389, 8.449, 6.702], [5.712, 3.369, 8.002], [3.329, 7.469, 13.508], [4.268, 10.349, 23.218], [1.7, 6.947, 17.788], [5.741, 10.35, 21.833], [6.062, 8.436, 18.388], [2.976, 8.606, 23.59], [8.261, 6.848, 21.638], [4.575, 7.115, 18.545], [9.708, 8.592, 19.012], [10.446, 2.211, 17.726], [8.264, 3.349, 21.64], [0.2, 5.2, 14.294], [4.269, 3.349, 23.22], [6.853, 5.102, 22.124], [9.521, 9.61, 16.366], [0.779, 3.138, 14.601], [5.736, 6.85, 21.83], [0.17, 1.599, 23.641], [0.169, 8.6, 23.643], [6.918, 2.621, 15.893], [6.196, 3.13, 17.997], [7.966, 3.197, 19.242], [7.085, 1.482, 19.967], [9.864, 3.849, 18.83], [3.015, 10.35, 21.632], [5.416, 8.598, 23.646], [7.048, 8.543, 20.053], [9.52, 3.349, 23.221], [3.624, 9.144, 15.603], [1.602, 5.104, 22.119], [4.451, 1.655, 20.18], [4.443, 0.832, 13.927], [1.68, 1.73, 19.968], [1.606, 1.601, 22.117], [0.485, 6.852, 21.828], [0.966, 3.868, 16.456], [6.856, 1.599, 22.126], [3.654, 4.787, 18.668], [2.07, 8.596, 19.928], [1.244, 5.901, 16.111], [0.419, 8.771, 17.397], [5.74, 3.35, 21.833], [7.481, 5.019, 19.833], [1.605, 8.602, 22.116], [0.49, 10.351, 21.827], [0.167, 5.101, 23.643], [5.414, 5.101, 23.646], [8.551, 2.384, 17.227], [3.184, 3.045, 19.541], [9.518, 6.85, 23.22], [8.267, 10.343, 21.64], [1.339, 7.873, 15.377], [5.692, 1.016, 16.414], [9.647, 1.18, 19.202], [8.472, 10.157, 19.554], [3.013, 3.352, 21.636], [9.523, 10.347, 23.219], [8.227, 5.102, 23.594], [8.23, 1.602, 23.595], [2.757, 0.025, 19.375], [2.973, 5.106, 23.59], [7.098, 10.2, 18.104], [1.51, 5.257, 20.063], [6.854, 8.6, 22.123], [3.009, 6.859, 21.634], [0.488, 3.352, 21.828], [2.977, 1.602, 23.589], [4.266, 6.852, 23.218], [5.417, 1.599, 23.646], [2.842, 6.688, 19.453], [4.531, 9.834, 18.651], [8.227, 8.599, 23.596], [5.511, 1.178, 18.48], [5.036, 10.257, 15.253], [3.446, 1.771, 18.008], [6.396, 8.962, 15.108], [1.351, 10.412, 17.89], [4.244, 2.84, 12.346], [3.204, 5.564, 15.166], [5.147, 5.259, 17.008], [10.135, 2.957, 12.317], [7.121, 7.946, 12.628], [6.66, 6.146, 12.181], [9.627, 6.143, 19.598], [8.745, 8.871, 11.926], [8.699, 9.503, 13.772], [7.962, 1.599, 14.615], [9.145, 0.345, 15.113], [8.224, 6.171, 16.288], [1.639, 1.217, 12.396], [0.062, 1.572, 15.551], [9.553, 6.177, 13.241], [6.931, 7.015, 17.264]]}, "structure_after_r2SCAN": {"cell_angstrom": [10.5, 10.5, 29.0], "elements": "O Si Si Si O O O Si O O O Si Si O Si O Si Si Si O Si O O Si O O O Si Si O O O O O Si O O Si O O Si O O O O Si O O Si O O O O Si O Si O O O Si Si O O Si O O O O O O O O Hf O O Hf O O O O Hf O O Hf Hf O Hf O O O Hf O Hf O O O O O Hf O Hf O O O Hf O O Hf O O Hf Hf O O Hf O O O O Hf Hf O O O O Hf O Hf O O Hf O O O Hf O O O Hf O Hf O O Hf Ga O O O O O Pr O O Ga Pr Ga O O Ga Ga O O Ga O", "tags": "11100011111001000110111001011001110001011000001100101011000001110010000121212211121221122211111221212111221211112122221122111122221211222222112111111111111111111111", "positions_angstrom": [[7.722, 4.061, 15.467], [3.399, 3.543, 11.412], [6.356, 7.391, 9.343], [1.159, 3.825, 6.142], [6.919, 7.622, 6.158], [6.469, 1.469, 6.379], [9.948, 4.191, 10.083], [0.774, 1.996, 11.381], [9.768, 7.451, 11.984], [8.416, 6.688, 14.471], [1.92, 9.19, 13.305], [8.874, 3.632, 6.468], [10.361, 4.846, 8.643], [2.653, 2.572, 14.207], [3.841, 4.795, 5.946], [1.033, 4.197, 7.729], [7.846, 0.888, 7.057], [7.405, 0.894, 10.211], [4.685, 9.933, 10.112], [4.77, 3.497, 5.547], [8.956, 3.564, 11.239], [8.113, 10.274, 11.136], [10.093, 5.904, 16.741], [8.081, 8.376, 7.042], [1.217, 0.791, 8.379], [8.347, 4.802, 12.17], [1.856, 8.238, 7.56], [2.607, 8.172, 14.368], [0.622, 10.386, 9.56], [8.982, 2.022, 6.761], [10.392, 9.069, 9.012], [3.078, 4.858, 12.301], [5.439, 8.496, 10.106], [5.474, 5.472, 13.297], [2.26, 1.358, 7.276], [3.602, 4.779, 7.545], [3.718, 9.927, 8.77], [7.518, 8.064, 14.278], [2.317, 4.683, 5.354], [7.883, 2.433, 10.741], [4.208, 2.116, 13.878], [7.567, 8.204, 8.601], [1.594, 2.268, 6.128], [10.159, 4.002, 5.516], [4.715, 6.122, 5.624], [6.066, 3.047, 6.43], [1.987, 2.903, 10.858], [5.778, 0.649, 10.198], [0.318, 7.854, 8.035], [0.245, 6.421, 8.809], [1.517, 9.688, 10.696], [8.157, 9.908, 6.501], [10.39, 1.119, 10.356], [4.162, 3.597, 8.488], [5.406, 2.821, 14.733], [3.87, 5.635, 13.504], [7.372, 3.883, 5.906], [3.384, 2.216, 8.089], [7.768, 0.681, 8.642], [3.17, 9.232, 7.393], [5.41, 7.195, 6.634], [4.146, 3.967, 10.042], [6.83, 6.265, 10.371], [2.293, 10.104, 12.054], [5.585, 6.609, 8.149], [2.811, 0.039, 6.5], [3.798, 10.107, 11.462], [9.612, 7.793, 6.914], [8.996, 4.578, 7.79], [4.389, 8.449, 6.702], [5.712, 3.369, 8.002], [3.405, 7.171, 13.364], [4.606, 9.575, 22.728], [1.863, 6.159, 17.559], [6.078, 9.576, 21.343], [6.245, 7.845, 17.707], [3.313, 7.833, 23.1], [8.598, 6.074, 21.148], [4.656, 6.63, 17.795], [10.045, 7.867, 18.843], [10.996, 1.337, 17.67], [8.601, 2.575, 21.15], [0.245, 4.923, 14.052], [4.606, 2.576, 22.73], [7.19, 4.328, 21.634], [9.788, 9.1, 16.46], [0.713, 2.439, 14.449], [6.073, 6.077, 21.34], [0.507, 0.825, 23.151], [0.506, 7.827, 23.153], [7.48, 2.103, 15.522], [6.714, 2.538, 17.509], [8.389, 2.422, 18.869], [7.308, 0.766, 19.501], [10.247, 3.09, 18.511], [3.352, 9.576, 21.142], [5.754, 7.824, 23.156], [7.171, 7.89, 19.486], [9.858, 2.575, 22.731], [3.59, 8.842, 15.418], [1.939, 4.33, 21.629], [4.628, 0.884, 19.607], [4.301, 0.508, 13.872], [2.005, 1.126, 19.346], [1.943, 0.828, 21.627], [0.822, 6.079, 21.338], [1.01, 3.378, 16.152], [7.193, 0.826, 21.636], [4.451, 4.273, 18.657], [2.462, 7.91, 19.442], [1.395, 5.308, 15.753], [0.787, 8.086, 17.272], [6.078, 2.577, 21.344], [7.887, 4.266, 19.41], [1.942, 7.828, 21.626], [0.827, 9.577, 21.337], [0.504, 4.327, 23.153], [5.751, 4.327, 23.156], [8.934, 1.538, 16.891], [3.525, 2.579, 19.058], [9.856, 6.076, 22.73], [8.604, 9.57, 21.15], [1.427, 7.415, 15.222], [6.234, 0.509, 15.85], [9.872, 0.498, 19.01], [8.69, 9.387, 19.034], [3.35, 2.578, 21.146], [9.86, 9.574, 22.73], [8.564, 4.328, 23.104], [8.567, 0.828, 23.105], [3.18, -0.676, 18.994], [3.31, 4.332, 23.1], [7.346, 9.575, 17.597], [2.057, 4.327, 19.538], [7.191, 7.826, 21.634], [3.346, 6.085, 21.144], [0.825, 2.578, 21.338], [3.314, 0.829, 23.099], [4.603, 6.078, 22.729], [5.754, 0.826, 23.156], [3.266, 5.957, 18.996], [4.762, 9.374, 17.866], [8.564, 7.825, 23.106], [5.835, 0.68, 17.956], [5.025, 9.878, 15.1], [3.997, 1.721, 17.356], [6.321, 8.349, 15.303], [1.685, 9.803, 17.638], [4.319, 2.555, 12.272], [3.391, 5.181, 15.014], [5.439, 4.521, 16.565], [10.163, 2.881, 12.198], [7.023, 7.81, 12.707], [6.725, 6.006, 12.121], [9.952, 5.375, 19.157], [8.586, 8.81, 12.015], [8.56, 9.306, 13.949], [9.054, 1.478, 14.369], [9.586, -0.075, 15.246], [8.495, 5.595, 15.989], [1.441, 0.994, 12.488], [0.711, 0.82, 15.57], [9.662, 6.027, 13.093], [7.132, 6.219, 16.991]]}, "notes_on_the_results": {"known_limit": "Where our DFT code holds a lanthanide's 4f shell in the core, it uses pslibrary's PAW files with an added f projector. That projector was set by agreement with VASP, so a repeat in VASP isn't wholly independent. "}, "run_times": ["melt and quench of 2 cells with the learned potential PET-MAD, 64 runs (164 atoms): 2,189 to 5,315 s each on 4 vCPUs (AMD EPYC, Intel Xeon).", "r²SCAN relaxation in our DFT code, 127 runs (164 atoms): 112 to 1,288 s each on 16 vCPUs (AMD EPYC, Intel Xeon).", "HSE06 single point in our DFT code, 4 runs (164 atoms): 423 to 804 s each on 16 vCPUs (AMD EPYC, Intel Xeon).", "r²SCAN relaxation in our DFT code (164 atoms): 599 s on 16 vCPUs (AMD EPYC)."]}